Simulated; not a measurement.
{"stack_from_the_bottom_up": "Ru(0001) | B2 OsSi(110)", "subject": "The electrical resistance and the adhesion of a clean, sharp join of two conductors, as at the floor of a via in a chip's wiring.", "series": ["Sharp joins with Ru(0001) (what changes is the other conductor, and with it the match of the lattices)", "Sharp joins with B2 OsSi(110) (what changes is the other conductor, and with it the match of the lattices)"], "method": {"structure": "Plane-wave PAW r²SCAN in our DFT code, at 0 K, with a smooth cutoff centred on 540 eV and no spin–orbit coupling. The slab has 155 atoms and 96 Å², with vacuum beyond it and a dipole correction. Its crystals share one plane lattice, at which each bulk was relaxed along the normal. Each lead's outer planes keep that bulk's spacing, and the upper ones move as one block. The rest was relaxed with 8 k-points in the plane and 0.2 eV of Gaussian smearing, without spin.", "search": "The learned potentials PET-MAD-XS and PET-MAD proposed forms, in 360 relaxations and short anneals. Those varied each crystal's translation and twin, and the number of each lead's atoms at its face (by whole formula units), which come from or go to its bulk. 2 of 2 independent searches ended within 0.01 J/m² of PET-MAD's lowest. r²SCAN relaxed 3 forms, and the lowest that kept both leads' crystals whole is given. The faces, their terminations and orientation, and the repeat were chosen, and not searched. The interfaces were kept sharp, so mixing and reaction weren't tried.", "resistance": "Landauer transmission at zero bias between two semi-infinite perfect crystals, from plane-wave PAW DFT in our DFT code, in r²SCAN, PBEsol, LAK (the meta-GGA of Lebeda, Aschebrock and Kümmel) and PBEsol+SOC (with spin–orbit coupling), all on one structure. The junction's potential comes from a slab of 310 atoms, with about 15 Å or more of each crystal, k-points that span 38 Å or more, a Gaussian smearing of 0.1 eV and no search for lower electronic states. Each crystal's potential comes from a bulk run of its own. The plane waves fade out smoothly around 540 eV in r²SCAN, 360 eV in PBEsol, 570 eV in LAK and 360 eV in PBEsol+SOC. The conductance per area, G, is averaged over the electrons' energies at 300 K, with the atoms at rest, and is summed over 58 inequivalent k-points in r²SCAN, on a fixed mesh of 14×8. With G₁ and G₂ the perfect crystals' ballistic conductances, the specific resistance is 1/G − (1/G₁ + 1/G₂)/2, a formula that takes the arriving electrons' directions to be randomised. 1 fΩ m² is 10⁻¹⁵ Ω m².", "adhesion": "The work of adhesion parts two materials. A bare lead is left with a perfect, pure face, for which any atoms come from or go to its bulk. Each half keeps the stack's plane lattice, and was shaken and relaxed by r²SCAN, with no search for reconstructions. The energies are single points with 18 k-points and 0.15 eV of smearing, extrapolated to none, each with a search for lower electronic states, which tries other magnetic orders in r²SCAN only. PBEsol and RPBE use r²SCAN's structures, scaled evenly to their own mean volume of the two leads."}, "checks_and_errors": {"resistance": "This method missed its lab check. On sharp joins of 27 pairs of elemental metals, the main method differed from the resistances measured in cold, mostly sputtered multilayers by a factor of 1.8 on average, with 16 too high, and several off by over threefold. A magnet counted by a quarter of the sum of its two spins' resistances. Without the 4 pairs that mix most in those samples the mean factor was 1.6. Where two pairs' measurements differ by over 75%, it ordered them rightly 83% of the time. Through a layer of h-BN it was many orders of magnitude under the one measurement, whose transferred sheet may not have been in clean contact. We found no usable measurement for a conducting liner, a residue or a compound's join. As a second code, SIESTA with TBtrans repeated 88 of our smaller junctions in PBEsol, on the same structures and by the same formula. Of those, 53 had a liner or residue, and 81 were drawn at random. It gave no result on 2 more. It hadn't finished 2 more. Our DFT code's whole resistance differed from SIESTA's by a median 1.9%, and by at most 17%.", "adhesion": "Works of adhesion missed our lab check, on 12 similar pairs, nearly all with Cu. Clean cells at 0 K differed from the measurements, most of which were made hot, by 99% of their size on average (10 too high).", "our_tests_of_these_stacks": "In 12 stacks, longer leads with refined k-points moved the resistance by under 4%, but by 9% through graphene. In eight, denser k-points moved the work by under 1%. Relaxing 4 Å more of each lead moved the work by up to 3%, and the resistance by up to 4% in six joins and by 5, 9 and 21% through three crystalline films. In 12 joins drawn at random, a search of twice the effort from another seed found a form over 0.01 J/m² lower once, by 0.02 J/m². Another orientation can change both values far more. ", "limits": "A real join is often rough, mixed or contaminated. A small repeat has no widely spaced misfit dislocations, and fixes the crystals' orientation and strain."}, "layers_in_r²SCAN": {"lower Ru": {"crystal": "hcp", "surface_cells": 15, "principal_strains_in_the_plane_percent": [1.2, 0.1], "strain_along_the_normal_percent": -0.4}, "upper OsSi": {"crystal": "CsCl type", "surface_cells": 8, "principal_strains_in_the_plane_percent": [-0.1, -1.2], "strain_along_the_normal_percent": 0.6, "least_angle_between_its_closest_rows_and_those_of_the_crystal_below_deg": 0}, "atoms_added_to_the_lower_and_the_upper_lead's_perfect_face": [0, 0]}, "resistance": {"by_method": {"r²SCAN": {"specific_resistance_fOhm_m2": 4.12, "conductance_per_fOhm_m2": 0.1817, "perfect_crystal's_ballistic_conductance_per_fOhm_m2": {"lower Ru": 1.67, "upper OsSi": 0.463}, "percent_of_channels_reflected": {"lower Ru": 89.1, "upper OsSi": 60.7}, "percent_that_must_reflect_for_want_of_a_channel_at_the_same_wavevector_of_this_cell": {"lower Ru": 72.0, "upper OsSi": 0.0}, "change_in_the_resistance_on_every_other_k_point_percent": -2.3}, "PBEsol": {"specific_resistance_fOhm_m2": 3.73, "conductance_per_fOhm_m2": 0.1976, "perfect_crystal's_ballistic_conductance_per_fOhm_m2": {"lower Ru": 1.66, "upper OsSi": 0.485}, "percent_of_channels_reflected": {"lower Ru": 88.1, "upper OsSi": 59.3}, "percent_that_must_reflect_for_want_of_a_channel_at_the_same_wavevector_of_this_cell": {"lower Ru": 71.0, "upper OsSi": 0.0}, "change_in_the_resistance_on_every_other_k_point_percent": -2.8}, "LAK": {"specific_resistance_fOhm_m2": 4.39, "conductance_per_fOhm_m2": 0.1724, "perfect_crystal's_ballistic_conductance_per_fOhm_m2": {"lower Ru": 1.68, "upper OsSi": 0.45}, "percent_of_channels_reflected": {"lower Ru": 89.7, "upper OsSi": 61.7}, "percent_that_must_reflect_for_want_of_a_channel_at_the_same_wavevector_of_this_cell": {"lower Ru": 73.0, "upper OsSi": 0.0}, "change_in_the_resistance_on_every_other_k_point_percent": -1.9}, "PBEsol+SOC": {"specific_resistance_fOhm_m2": 4.59, "conductance_per_fOhm_m2": 0.1587, "perfect_crystal's_ballistic_conductance_per_fOhm_m2": {"lower Ru": 1.64, "upper OsSi": 0.356}, "percent_of_channels_reflected": {"lower Ru": 90.3, "upper OsSi": 55.4}, "percent_that_must_reflect_for_want_of_a_channel_at_the_same_wavevector_of_this_cell": {"lower Ru": 78.0, "upper OsSi": 0.0}, "change_in_the_resistance_on_every_other_k_point_percent": -0.2}}, "range_across_methods_as_percent_of_their_mean": 20.5, "what_it_adds_to_a_via_of_10_by_10_nm_in_r²SCAN_ohm": 41.2, "specific_resistance_if_the_join_scattered_every_electron_at_random_from_r²SCAN's_leads_fOhm_m2": 1.38}, "adhesion": {"lower Ru | upper OsSi": {"work_of_adhesion_J_m2": {"r²SCAN": 4.26, "PBEsol": 4.61, "RPBE": 3.59}, "work_functions_of_the_parted_faces_in_r²SCAN_eV": {"lower half": 4.93, "upper half": 5.07}}}, "with_copper_for_comparison": {"Cu(111) | Ru(0001)": {"specific_resistance_fOhm_m2": {"r²SCAN": 1.05, "PBEsol": 1.06, "LAK": 1.04}, "work_of_adhesion_J_m2": {"r²SCAN": 3.33, "PBEsol": 3.56, "RPBE": 2.57}}, "Cu(111) | B2 OsSi(110)": {"specific_resistance_fOhm_m2": {"r²SCAN": 4.76, "PBEsol": 4.55, "LAK": 4.96, "PBEsol+SOC": 6.49}, "work_of_adhesion_J_m2": {"r²SCAN": 2.69, "PBEsol": 2.93, "RPBE": 2.06}}}, "bonds_and_charges_in_r²SCAN": {"lower Ru | upper OsSi": {"spacing_of_the_two_first_layers_A": 2.19, "their_ranges_of_heights_A": [0.25, 0.24], "pairs_of_the_two_materials": {"Ru-Si": {"shortest_A": 2.45, "within_3.07_A": {"per_nm2": 22.9, "mean_A": 2.63}}, "Ru-Os": {"shortest_A": 2.63, "within_3.47_A": {"per_nm2": 28.0, "mean_A": 2.85}}}, "atoms_at_the_interface": {"lower Ru": {"Ru": {"atoms": 15, "mean_bader_charge_e": -0.06}}, "upper OsSi": {"Si": {"atoms": 8, "mean_bader_charge_e": 0.93}, "Os": {"atoms": 8, "mean_bader_charge_e": -0.99}}}}, "the leads' deeper relaxed planes": {"lower Ru": {"Ru": {"atoms": 30, "mean_bader_charge_e": 0.01}}, "upper OsSi": {"Si": {"atoms": 16, "mean_bader_charge_e": 1.17}, "Os": {"atoms": 16, "mean_bader_charge_e": -1.1}}}, "net_bader_charge_e_per_nm2": {"lower Ru": -0.8, "upper OsSi": 0.8}}, "structure": {"about": "The relaxed slab. Its first 30 atoms and its next 32 are perfect crystal, which the lower and the upper lead continue.", "cell_A": [[7.1733, 0.0, 0.0], [2.4763, 13.4192, 0.0], [0.0, 0.0, 33.0]], "atoms_A": [["Ru", -0.001, 0.002, 8.624], ["Ru", 2.556, 0.896, 8.624], ["Ru", 5.112, 1.791, 8.624], ["Ru", 0.495, 2.686, 8.624], ["Ru", 3.051, 3.58, 8.624], ["Ru", 5.607, 4.475, 8.624], ["Ru", 0.99, 5.369, 8.624], ["Ru", 3.546, 6.264, 8.624], ["Ru", 6.102, 7.159, 8.624], ["Ru", 1.485, 8.053, 8.624], ["Ru", 4.041, 8.948, 8.624], ["Ru", 6.597, 9.843, 8.624], ["Ru", 1.98, 10.737, 8.624], ["Ru", 4.537, 11.632, 8.624], ["Ru", 7.093, 12.526, 8.624], ["Ru", 8.633, 12.225, 6.5], ["Ru", 4.016, 13.119, 6.5], ["Ru", 4.096, 0.595, 6.5], ["Ru", 6.652, 1.489, 6.5], ["Ru", 2.035, 2.384, 6.5], ["Ru", 4.591, 3.278, 6.5], ["Ru", 7.147, 4.173, 6.5], ["Ru", 2.53, 5.068, 6.5], ["Ru", 5.086, 5.962, 6.5], ["Ru", 7.642, 6.857, 6.5], ["Ru", 3.025, 7.752, 6.5], ["Ru", 5.582, 8.646, 6.5], ["Ru", 8.138, 9.541, 6.5], ["Ru", 3.521, 10.435, 6.5], ["Ru", 6.077, 11.33, 6.5], ["Si", 6.423, 11.415, 23.441], ["Si", 6.359, 1.35, 23.441], ["Si", 1.598, 4.705, 23.441], ["Si", 4.01, 8.06, 23.441], ["Si", 8.803, 9.737, 23.441], ["Si", 4.042, 13.092, 23.441], ["Si", 3.978, 3.028, 23.441], ["Si", 6.391, 6.382, 23.441], ["Os", 4.026, 10.576, 23.441], ["Os", 3.962, 0.511, 23.441], ["Os", 6.375, 3.866, 23.441], ["Os", 1.614, 7.221, 23.441], ["Os", 6.407, 8.898, 23.441], ["Os", 8.819, 12.253, 23.441], ["Os", 1.582, 2.189, 23.441], ["Os", 3.994, 5.544, 23.441], ["Si", 7.629, 13.092, 25.529], ["Si", 7.565, 3.028, 25.529], ["Si", 2.804, 6.382, 25.529], ["Si", 5.216, 9.737, 25.529], ["Si", 2.836, 11.415, 25.529], ["Si", 2.772, 1.35, 25.529], ["Si", 5.185, 4.705, 25.529], ["Si", 7.597, 8.06, 25.529], ["Os", 5.232, 12.253, 25.529], ["Os", 5.169, 2.189, 25.529], ["Os", 7.581, 5.544, 25.529], ["Os", 2.82, 8.898, 25.529], ["Os", 7.613, 10.576, 25.529], ["Os", 0.376, 0.511, 25.529], ["Os", 2.788, 3.866, 25.529], ["Os", 5.201, 7.221, 25.529], ["Ru", 8.695, 12.236, 15.136], ["Ru", 4.046, 13.153, 14.931], ["Ru", 4.074, 0.604, 15.111], ["Ru", 6.619, 1.558, 14.96], ["Ru", 1.981, 2.419, 15.011], ["Ru", 4.53, 3.372, 15.011], ["Ru", 7.092, 4.233, 14.908], ["Ru", 2.456, 5.152, 15.017], ["Ru", 5.063, 5.998, 14.887], ["Ru", 7.624, 6.897, 14.924], ["Ru", 3.09, 7.757, 14.952], ["Ru", 5.634, 8.642, 14.911], ["Ru", 8.248, 9.522, 14.991], ["Ru", 3.628, 10.429, 15.054], ["Ru", 6.194, 11.31, 14.952], ["Ru", 7.164, 0.019, 12.872], ["Ru", 2.556, 0.897, 12.899], ["Ru", 5.082, 1.808, 12.879], ["Ru", 7.641, 2.676, 12.869], ["Ru", 3.019, 3.591, 12.868], ["Ru", 5.567, 4.45, 12.843], ["Ru", 8.149, 5.375, 12.837], ["Ru", 3.525, 6.239, 12.851], ["Ru", 6.113, 7.159, 12.83], ["Ru", 1.505, 8.053, 12.86], ["Ru", 4.07, 8.963, 12.88], ["Ru", 6.638, 9.858, 12.851], ["Ru", 2.021, 10.745, 12.91], ["Ru", 4.559, 11.652, 12.859], ["Ru", 7.121, 12.528, 12.912], ["Ru", 8.638, 12.22, 10.758], ["Ru", 4.014, 13.128, 10.752], ["Ru", 4.094, 0.587, 10.753], ["Ru", 6.64, 1.491, 10.748], ["Ru", 2.025, 2.376, 10.741], ["Ru", 4.575, 3.273, 10.741], ["Ru", 7.136, 4.166, 10.73], ["Ru", 2.521, 5.063, 10.736], ["Ru", 5.077, 5.959, 10.73], ["Ru", 7.646, 6.859, 10.734], ["Ru", 3.029, 7.753, 10.743], ["Ru", 5.588, 8.652, 10.742], ["Ru", 8.153, 9.546, 10.752], ["Ru", 3.529, 10.439, 10.755], ["Ru", 6.085, 11.341, 10.753], ["Si", 2.834, 6.39, 17.146], ["Si", 5.168, 9.76, 17.09], ["Si", 7.602, 13.1, 17.145], ["Si", 7.611, 2.992, 17.034], ["Si", 5.246, 4.693, 17.077], ["Si", 7.583, 8.075, 17.126], ["Si", 2.783, 11.441, 17.134], ["Si", 2.778, 1.329, 17.102], ["Os", 7.652, 5.46, 17.241], ["Os", 2.74, 8.999, 17.272], ["Os", 5.188, 12.278, 17.211], ["Os", 5.214, 2.114, 17.247], ["Os", 2.864, 3.762, 17.251], ["Os", 5.184, 7.269, 17.256], ["Os", 7.542, 10.659, 17.257], ["Os", 0.382, 0.485, 17.225], ["Si", 3.998, 8.067, 19.248], ["Si", 6.396, 11.413, 19.299], ["Si", 6.373, 1.361, 19.291], ["Si", 1.63, 4.694, 19.261], ["Si", 6.407, 6.381, 19.215], ["Si", 8.772, 9.744, 19.298], ["Si", 4.035, 13.094, 19.292], ["Si", 4.009, 3.026, 19.284], ["Os", 1.619, 7.22, 19.27], ["Os", 4.035, 10.587, 19.298], ["Os", 3.951, 0.497, 19.297], ["Os", 6.37, 3.871, 19.284], ["Os", 3.995, 5.542, 19.267], ["Os", 6.419, 8.904, 19.29], ["Os", 8.819, 12.261, 19.307], ["Os", 1.574, 2.179, 19.293], ["Si", 5.212, 9.732, 21.353], ["Si", 7.624, 13.094, 21.363], ["Si", 7.567, 3.032, 21.347], ["Si", 2.809, 6.381, 21.342], ["Si", 7.591, 8.055, 21.347], ["Si", 2.834, 11.414, 21.36], ["Si", 2.766, 1.354, 21.355], ["Si", 5.196, 4.708, 21.342], ["Os", 2.816, 8.901, 21.37], ["Os", 5.229, 12.257, 21.385], ["Os", 5.169, 2.182, 21.373], ["Os", 7.588, 5.543, 21.366], ["Os", 5.199, 7.219, 21.364], ["Os", 7.61, 10.583, 21.382], ["Os", 0.373, 0.511, 21.383], ["Os", 2.796, 3.863, 21.368]]}, "run_times": ["r²SCAN relaxation of a bulk crystal, in our DFT code (2 atoms): 13 s on 8 vCPUs (AMD EPYC).", "r²SCAN relaxation of a bulk crystal, in our DFT code (2 atoms): 6 s on 16 vCPUs (AMD EPYC).", "r²SCAN relaxation of the bulk crystals on their common plane lattice, in our DFT code (2 atoms): 126 s on 16 vCPUs (Intel Xeon).", "search for the stack's forms with the learned potentials PET-MAD-XS and PET-MAD, 2 runs (155 atoms): 478 to 512 s each on 16 vCPUs (Intel Xeon).", "r²SCAN relaxation of the stack, in our DFT code, 3 runs (154 to 155 atoms): 33 to 44 s each on one H100.", "r²SCAN single point of a strained bulk crystal, in our DFT code (2 atoms): 64 s on 16 vCPUs (Intel Xeon).", "r²SCAN single point, in our DFT code (155 atoms): 97 s on one H100.", "r²SCAN relaxation of one of the parted halves, in our DFT code, 2 runs (75 to 80 atoms): 119 to 240 s each on 16 vCPUs (AMD EPYC, Intel Xeon).", "r²SCAN single point, in our DFT code, 2 runs (75 to 80 atoms): 1,219 to 2,472 s each on 16 vCPUs (Intel Xeon).", "PBEsol relaxation of a bulk crystal, in our DFT code, 2 runs (2 atoms): 8 s each on 16 vCPUs (AMD EPYC, Intel Xeon 6975P-C).", "PBEsol single point, in our DFT code, 2 runs (75 to 80 atoms): 523 to 764 s each on 16 vCPUs (Intel Xeon).", "RPBE relaxation of a bulk crystal, in our DFT code, 2 runs (2 atoms): 6 to 7 s each on 16 vCPUs (AMD EPYC, AMD EPYC 9R45).", "RPBE single point, in our DFT code, 2 runs (75 to 80 atoms): 484 to 704 s each on 16 vCPUs (AMD EPYC, Intel Xeon).", "PBEsol single point, in our DFT code (155 atoms): 39 s on one H100.", "RPBE single point, in our DFT code (155 atoms): 54 s on one H100.", "r²SCAN transmission in our DFT code (310 atoms): 219 s on one H100.", "PBEsol transmission in our DFT code (310 atoms): 168 s on one H100.", "LAK transmission in our DFT code (310 atoms): 258 s on one H100.", "PBEsol+SOC transmission in our DFT code (310 atoms): 1,139 s on one H100."]}